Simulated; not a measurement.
{"formula": "Ca8Zn2In", "space_group": "Imm2", "property": "Bader charges", "method": {"name": "r²SCAN, with Bader's analysis of the density", "program": "our DFT code", "known_error": "In our tests on over 100 crystals, our DFT code's and VASP's mean charges of an element differed by 0.01 e in the median, and by about 0.3 e at most, in perchlorates, where our DFT code's match a calculation with all the electrons."}, "notes": ["Sites are numbered by element in the order of the structure's list, and are given only where an element's atoms differ by 0.05 e or more.", "A Bader charge is not an oxidation state: in a salt it's usually smaller, and in an alloy it also counts how the atoms share the space.", "Our own script averages the atoms' charges, and gives any maximum of the density on a bond between two like atoms of a non-metal or metalloid to those atoms.", "Electrons between the atoms, as in an electride, count as an atom's unless the density has a maximum there."], "caution": "The crystal's structure or ground state is in some doubt; see the notes after the results.", "values": {"mean_charges_e": {"Ca": 1.16, "Zn": -3.04, "In": -3.17}, "charges_of_unlike_sites_e": {"Ca1": 1.13, "Ca2": 1.22, "Ca3": 1.2, "Ca4": 1.12, "Ca5": 1.13}, "mean_basin_volumes_Å3": {"Ca": 19.8, "Zn": 65.0, "In": 68.2}}, "structure": {"cell": {"a": 5.441, "b": 17.624, "c": 7.434}, "sites": [["Ca", "2a", 0, 0, 0], ["Ca", "2b", 0, 0.5, 0.2013], ["Ca", "4d", 0, 0.1586, 0.6289], ["Ca", "4d", 0, 0.2111, 0.0944], ["Ca", "4d", 0, 0.3975, 0.7796], ["Zn", "4d", 0, 0.3379, 0.3864], ["In", "2a", 0, 0, 0.4236]], "relaxed_in": "r²SCAN", "starting_structure": "a calculated one from the Alexandria database"}, "ground_state": {"method": "r²SCAN", "program": "our DFT code", "energy_above_hull_meV_per_atom": 31, "magnetic_order": "ferromagnetic", "kind_of_order_is_decided_in_this_method": false}, "notes_on_the_results": {"notes": ["The remaining notes are on the crystal's structure and ground state.", "DFT often gives a metal weak moments that the real one lacks, so this one's may not be real."]}, "run_times": {"this_property": ["Our DFT code, r²SCAN single point with Bader charges, 2 runs (11 atoms, 240 k-points, spin-polarised): 77 s to 2.6 min each on 16 vCPUs (AMD EPYC)."]}}